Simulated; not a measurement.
{"formula": "Ti13Co2", "space_group": "P-1", "property": "relaxed structure and formation energy", "method": {"name": "r²SCAN", "program": "dft", "known_error": "On alloys and other crystals with few anions or none in our tests, it missed measured formation enthalpies by 0.05 eV per atom and volumes by 1.5% on average. Its competing phases and elements may have used any of our builds. Put on one zero, their energies agreed within 0.13 meV per atom in nine of ten, but about one magnetic run in fifty ended in another state."}, "notes": ["A learned potential took the relaxation's first steps, and DFT finished it. No distortion of lower symmetry was looked for, except any that an order of spins or orbitals brings, so the crystal may be unstable against one.", "The hull is built from a list of measured and predicted phases of these elements, in the same method. Most of those were relaxed by a learned potential and then loosely by DFT, which in a few left the potential's cell as it was.", "In our tests the cohesive energies of 22 transition metals missed by 0.4 eV per atom on average, and a compound carries its elements' errors in proportion.", "The states at the Fermi level are averaged over about 0.1 eV.", "A label such as Ti1 counts that element's sites, in the structure's order.", "The formation energy is relative to ω-Ti (lower in r²SCAN than its usual form) and ferromagnetic fcc Co (lower in r²SCAN than its usual form).", "Our list of phases has no other structure of this formula, so none was compared.", "r²SCAN puts the magnetic metals Cr, Fe and Co too low in energy beside many of their compounds, so one that has been made can seem unstable, most of all where that element is among its competing phases. In our tests, the formation energies of CoSb, Co₂P, Zr₂Co, HfCo₂, FeGe, FeSi and Cr₃Si lay about 0.1 to 0.2 eV per atom above measured ones, but those of Pt's alloys with Cr or Fe (CrPt₃, FePt, FePt₃ and Fe₃Pt) lay about as far below."], "structure": {"cell": {"a": 5.425, "b": 6.889, "c": 7.509, "alpha": 116.87, "beta": 92.75, "gamma": 100.45}, "sites": [["Ti", "1a", 0, 0, 0], ["Ti", "2i", 0.0343, 0.4429, 0.6691], ["Ti", "2i", 0.2001, 0.0165, 0.6408], ["Ti", "2i", 0.2458, 0.3994, 1.0027], ["Ti", "2i", 0.2573, 0.8554, 0.2204], ["Ti", "2i", 0.4255, 0.7997, 0.8462], ["Ti", "2i", 0.4767, 0.6537, 0.4239], ["Co", "2i", 0.1843, 0.2551, 0.3357]], "relaxed_in": "r²SCAN", "before_relaxation": {"source": "a calculated one from the Alexandria database", "space_group": "P-1", "cell": {"a": 5.4, "b": 6.886, "c": 7.531, "alpha": 116.48, "beta": 92.06, "gamma": 100.23}, "sites": [["Ti", "1a", 0, 0, 0], ["Ti", "2i", 0.0376, 0.4448, 0.6705], ["Ti", "2i", 0.2017, 0.015, 0.6379], ["Ti", "2i", 0.245, 0.3966, 0.9998], ["Ti", "2i", 0.2586, 0.8527, 0.2188], ["Ti", "2i", 0.4263, 0.7997, 0.8474], ["Ti", "2i", 0.4746, 0.654, 0.4233], ["Co", "2i", 0.1822, 0.2522, 0.3338]]}}, "values": {"formation_energy_eV_per_atom": -0.012, "energy_above_hull_meV_per_atom": 97, "cohesive_energy_eV_per_atom": 4.7, "band_gap_eV": 0.0, "states_at_fermi_level_per_eV_per_atom": 1.04, "unenhanced_sommerfeld_coefficient_mJ_per_K2_per_mol_of_atoms": 2.46, "density_g_per_cm3": 5.05, "volume_Å3_per_atom": 16.23, "magnetic_order": "none", "dimensions_of_bonding": 3, "is_polar": false, "nearest_neighbours_Å": {"Ti–Co": 2.3, "Ti–Ti": 2.62}, "neighbours": {"Ti1": "2 Co at 2.36 Å (180° apart) and 10 Ti at 2.73 to 3.10 Å", "Ti2": "2 Co at 2.50 and 2.59 Å and 9 Ti at 2.68 to 3.15 Å", "Ti3, Ti5 and Ti6": "1 Co at 2.57 to 2.61 Å and 11 Ti at 2.62 to 3.46 Å [more Co from 3.41 Å]", "Ti4": "13 Ti at 2.76 to 3.56 Å and 1 Co at 3.09 Å", "Ti7": "2 Co at 2.30 and 2.68 Å and 10 Ti at 2.71 to 3.22 Å", "Co": "9 Ti (8 at 2.30 to 2.68 and 1 at 3.09 Å)"}, "lowest_mixture_of_other_formulas": [{"formula": "Ti", "share_of_atoms": 0.733}, {"formula": "TiCo", "space_group": "Pm-3m", "share_of_atoms": 0.267, "formation_energy_eV_per_atom": -0.408, "structure_is_from": "the Materials Project"}], "energy_above_that_mixture_meV_per_atom": 97}, "notes_on_the_results": {"notes": ["No lower state came from starting with parallel or opposed spins. The first, coarse run had moments, which died in the relaxation."]}, "run_times": {"relaxation_and_ground_state": ["The learned potential PET-OMat, first guess at the structure, which DFT may not use (15 atoms): 7 s on 4 vCPUs (AMD EPYC).", "r²SCAN single point (15 atoms, 45 k-points, spin-polarised): 3.4 min on 4 vCPUs (AMD EPYC 7R43).", "r²SCAN single point (15 atoms, 378 k-points): 3 s on one H100 GPU.", "r²SCAN relaxation, 2 runs (15 atoms, 160 k-points, spin-polarised): 97 s (9 steps) and 5.7 min (8 steps) on 16 vCPUs.", "r²SCAN single point, 20 runs (light settings): from 9 s (15 atoms, 200 k-points) to 3.0 min (30 atoms, 105 k-points, spin-polarised) on 16 vCPUs, summing to 18 min.", "r²SCAN single point with band energies (15 atoms, 200 k-points, bands at 466 k-points): 47 s on 16 vCPUs (Intel Xeon).", "Together these used 7.1 vCPU-hours and 3 s of an H100."]}}